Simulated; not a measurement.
{"formula": "Cu3NbSe4", "space_group": "P-43m", "property": "relaxed structure and ground state", "method": {"name": "revPBE", "program": "dft", "in_general": "The crystal is relaxed with density functional theory in a plane-wave PAW code, using revPBE, a GGA functional, with spin. DFT starts from a learned potential's guess (PET-MAD or PET-OMat) where that lies near the starting structure, and from the starting structure too where the guess goes far. A few collinear magnetic orders are tried wherever a moment survives, and the relaxation keeps the starting symmetry unless such an order lowers it. All this is at 0 K, for perfectly ordered crystals, without zero-point energy, spin–orbit coupling, a Hubbard U or long-range dispersion forces."}, "structure": {"cell": {"a": 5.804}, "sites": [["Cu", "3c", 0, 0.5, 0.5], ["Nb", "1b", 0.5, 0.5, 0.5], ["Se", "4e", 0.2549, 0.2549, 0.2549]], "relaxed_in": "revPBE", "starting_structure": "a calculated one from the Materials Project", "before_relaxation": {"space_group": "P-43m", "cell": {"a": 5.665}, "sites": [["Cu", "3c", 0, 0.5, 0.5], ["Nb", "1b", 0.5, 0.5, 0.5], ["Se", "4e", 0.2499, 0.2499, 0.2499]]}}, "values": {"volume_Å3_per_atom": 24.44, "density_g_per_cm3": 5.09, "formation_energy_eV_per_atom": -0.512, "band_gap_eV": 1.39, "least_direct_gap_eV": 1.82, "magnetic_order": "none"}, "notes_on_the_results": {"notes": ["Relaxed Cu₃NbSe₄: space group P-43m, 8 atoms in the primitive cell, 24.44 Å³ per atom, 5.09 g/cm³", "Neighbours: Cu has 4 Se at 2.50 Å and 2 Nb at 2.90 Å [CuSe₄ tetrahedron]. Nb has 4 Se at 2.46 Å and 6 Cu at 2.90 Å [NbSe₄ tetrahedron]. Se has 1 Nb at 2.46 Å and 3 Cu at 2.50 Å.", "Formation energy: −0.512 eV per atom, from fcc Cu (space group Fm-3m), bcc Nb (space group Im-3m) and trigonal Se (space group P3_121).", "Magnetism: no moments survive from a start with parallel spins.", "Band gap (revPBE): 1.39 eV, indirect, from R to X. The least direct gap is 1.82 eV, at a point near k = (0.5, 0.5, 0.25). Here k is in the reciprocal axes of the conventional cell."]}, "run_times": {"this_calculation": ["revPBE single point, 2 runs (8 atoms): 7 s (54 k-points, spin-polarised) and 7 s (256 k-points) on 4 vCPUs (AMD EPYC).", "revPBE relaxation (8 atoms, 54 k-points, 5 steps): 8 s on 4 vCPUs (AMD EPYC).", "revPBE single point with band energies, 2 runs (8 atoms, 54 k-points): 5 s (bands at 13 k-points) and 7 s (bands at 19 k-points) on 4 vCPUs (AMD EPYC).", "Together these used 2.3 vCPU-minutes."]}}